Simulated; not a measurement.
{"formula": "Y2Pt6Si", "space_group": "C2/m", "property": "electric field gradients and quadrupole couplings", "method": {"name": "r²SCAN", "program": "dft", "known_error": "These runs use's own PAW data, which differ from the ground state's."}, "notes": ["The gradients are for atoms at rest. Vzz is the tensor's principal value of largest size. A site's number counts its element's sites in the structure's order.", "Spin–orbit coupling is left out, which can move the gradients at and beside Pt. In our tests it moved some heavy elements' by next to nothing, and Bi's in Bi₂Se₃ by over half."], "caution": "Some of these results are doubtful; see the notes after them.", "values": {"sites": {"Y": {"Vzz_1e21_V_per_m2": 2.63, "asymmetry": 0.05}, "Pt1": {"Vzz_1e21_V_per_m2": -16.1, "asymmetry": 0.5, "Vzz_axis": "along a"}, "Pt2": {"Vzz_1e21_V_per_m2": -21.1, "asymmetry": 0.66, "Vzz_axis": "at 52° to its shortest bond (to Si)"}, "Si": {"Vzz_1e21_V_per_m2": -3.51, "asymmetry": 0.2}}}, "structure": {"cell": {"a": 9.628, "b": 5.586, "c": 6.101, "beta": 104.3}, "sites": [["Y", "4i", 0.3557, 0, 0.1414], ["Pt", "4i", 0.1226, 0, 0.7037], ["Pt", "8j", 0.1325, 0.2547, 0.3048], ["Si", "2a", 0, 0, 0]], "relaxed_in": "r²SCAN", "starting_structure": "a calculated one from the Alexandria database"}, "ground_state": {"method": "r²SCAN", "program": "dft", "energy_above_hull_meV_per_atom": 29, "magnetic_order": "none"}, "notes_on_the_results": {"notes": ["By Löwdin's projections in the DFT code, Pt1's d orbitals hold 9.01 electrons, and dxy + dx²−y² − (dxz + dyz)/2 − dz² is +0.07, with z along the axis of Vzz; Pt2's d orbitals hold 9.03 electrons, and dxy + dx²−y² − (dxz + dyz)/2 − dz² is +0.09, with z along the axis of Vzz. These counts move charge from anions to cations, so they compare only between sites with like neighbours, and to about 0.03 electron. A positive imbalance makes Vzz more positive, but uneven p orbitals, which aren't counted, often outweigh it.", "The gradient at Pt1 and Pt2 is what is left of large parts that cancel.", "At Y and Si, a coarser mesh of k-points may change the gradient by up to a quarter, or by 0.04 × 10²¹ V/m² where it is small.", "We haven't compared a gradient at Pt1 and Pt2 with measurement, so the known error doesn't cover it.", "The remaining notes are on the crystal's structure and ground state.", "The crystal lies 29 meV per atom above another structure of this formula, one built by analogy with a form of Y₂Pt₆B, in space group R-3m."]}, "run_times": {"this_property": ["r²SCAN single point with electric field gradients (9 atoms, 2,700 k-points): 49 s on 16 vCPUs (Intel Xeon).", "r²SCAN single point with electric field gradients on a coarser k-mesh as a check (9 atoms, 1,296 k-points): 70 s on 4 vCPUs (Intel Xeon).", "r²SCAN single point (9 atoms, 567 k-points): 15 s on 16 vCPUs (AMD EPYC).", "Together these used 22 vCPU-minutes."]}}